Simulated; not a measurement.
{"formula": "Ba3Ag2Al4", "space_group": "C2/m", "property": "relaxed structure and formation energy", "method": {"name": "r²SCAN", "program": "dft", "known_error": "On alloys and other crystals with few anions or none in our tests, it missed measured formation enthalpies by 0.05 eV per atom and volumes by 1.5% on average. Its competing phases and elements may have used any of our builds. Put on one zero, their energies agreed within 0.13 meV per atom in nine of ten, but about one magnetic run in fifty ended in another state."}, "notes": ["A learned potential took the relaxation's first steps, and DFT finished it. No distortion of lower symmetry was looked for, except any that an order of spins or orbitals brings, so the crystal may be unstable against one.", "The hull is built from a list of measured and predicted phases of these elements, in the same method. Most of those were relaxed by a learned potential and then loosely by DFT, which in a few left the potential's cell as it was.", "In our tests the cohesive energies of 22 transition metals missed by 0.4 eV per atom on average, and a compound carries its elements' errors in proportion.", "The states at the Fermi level are averaged over about 0.1 eV.", "A label such as Ba1 counts that element's sites, in the structure's order.", "The formation energy is relative to bcc Ba, fcc Ag and fcc Al.", "Our list of phases has no other structure of this formula, so none was compared."], "structure": {"cell": {"a": 12.379, "b": 4.555, "c": 10.838, "beta": 117.71}, "sites": [["Ba", "2a", 0, 0, 0], ["Ba", "4i", 0.4348, 0, 0.3067], ["Ag", "4i", 0.2823, 0, 0.7055], ["Al", "4i", 0.2033, 0, 0.4289], ["Al", "4i", 0.2615, 0, 0.9428]], "relaxed_in": "r²SCAN", "before_relaxation": {"source": "a calculated one from the Alexandria database", "space_group": "C2/m", "cell": {"a": 12.48, "b": 4.487, "c": 10.438, "beta": 112.36}, "sites": [["Ba", "2a", 0, 0, 0], ["Ba", "4i", 0.4164, 0, 0.3112], ["Ag", "4i", 0.3088, 0, 0.7093], ["Al", "4i", 0.1767, 0, 0.4352], ["Al", "4i", 0.2667, 0, 0.9444]]}}, "values": {"formation_energy_eV_per_atom": -0.236, "energy_above_hull_meV_per_atom": 64, "cohesive_energy_eV_per_atom": 3.15, "band_gap_eV": 0.0, "states_at_fermi_level_per_eV_per_atom": 0.65, "unenhanced_sommerfeld_coefficient_mJ_per_K2_per_mol_of_atoms": 1.53, "density_g_per_cm3": 4.52, "volume_Å3_per_atom": 30.06, "magnetic_order": "none", "dimensions_of_bonding": 3, "is_polar": false, "nearest_neighbours_Å": {"Al–Al": 2.67, "Ag–Al": 2.69, "Ba–Ag": 3.48, "Ba–Al": 3.51}, "neighbours": {"Ba1": "8 Al (4 at 3.55, 2 at 3.57 and 2 at 4.13 Å), 4 Ag at 3.83 Å and 4 Ba at 4.40 Å", "Ba2": "3 Ag (2 at 3.48 and 1 at 3.57 Å), 7 Al at 3.51 to 4.04 Å and 3 Ba (1 at 3.72 and 2 at 4.40 Å)", "Ag": "4 Al (1 at 2.69, 1 at 2.70 and 2 at 2.75 Å) and 5 Ba (2 at 3.48, 1 at 3.57 and 2 at 3.83 Å)", "Al1": "3 Ag (1 at 2.69 and 2 at 2.75 Å), 2 Al at 2.69 Å and 5 Ba at 3.67 to 4.13 Å", "Al2": "2 Al at 2.67 Å, 1 Ag at 2.70 Å and 6 Ba (3 at 3.51, 2 at 3.55 and 1 at 3.57 Å)"}, "lowest_mixture_of_other_formulas": [{"formula": "Ba7Al10", "space_group": "R-3m", "share_of_atoms": 0.567, "formation_energy_eV_per_atom": -0.299, "structure_is_from": "the Materials Project"}, {"formula": "Ba2Ag5Al5", "space_group": "Amm2", "share_of_atoms": 0.267, "formation_energy_eV_per_atom": -0.306, "structure_is_from": "the Materials Project"}, {"formula": "BaAg2", "space_group": "P6/mmm", "share_of_atoms": 0.167, "formation_energy_eV_per_atom": -0.291, "structure_is_from": "the Materials Project"}], "energy_above_that_mixture_meV_per_atom": 64}, "notes_on_the_results": {"notes": ["The BaAg₂ in the mixture lies 7 meV per atom below a measured form, which is in space group Imma (COD 2009180).", "No lower state came from starting with parallel or opposed spins."]}, "run_times": {"relaxation_and_ground_state": ["The learned potential PET-MAD, first guess at the structure, which DFT may not use (9 atoms): 15 s on 4 vCPUs (AMD EPYC).", "r²SCAN single point, 3 runs (9 atoms): from 13 s (36 k-points, spin-polarised) to 16 s (162 k-points, light settings) on 4 vCPUs (AMD EPYC), summing to 45 s.", "r²SCAN single point, 8 runs: from 8 s (9 atoms, 384 k-points) to 30 s (18 atoms, 72 k-points, spin-polarised, light settings) on 16 vCPUs (AMD EPYC), summing to 2.1 min.", "r²SCAN relaxation (9 atoms, 144 k-points, 9 steps): 17 s on 16 vCPUs (AMD EPYC).", "r²SCAN single point with band energies (9 atoms, 200 k-points, bands at 252 k-points): 12 s on 16 vCPUs (AMD EPYC).", "Together these used 46 vCPU-minutes."]}}